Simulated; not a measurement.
{"formula": "Ca3Pt6SiB2", "space_group": "R-3m", "property": "plasma frequency and Fermi velocity", "method": {"name": "r²SCAN", "program": "The DFT code and BoltzTraP2 26.3.1", "known_error": "In our tests on 28 metals, its plasma frequencies missed the measured ones by 13% in the median and were mostly too high, most of all in the magnets Fe and FeSn, at 1.7 and 2.6 times the measured."}, "notes": ["BoltzTraP2 interpolated the bands from 819 irreducible k-points. The sums over the Fermi surface are at 300 K, without spin–orbit coupling. The plasma frequency is Drude's, unscreened. All electrons are taken to have one mean free path λ, which isn't calculated. Correlations that make electrons heavier are left out."], "structure": {"cell": {"a": 5.539, "c": 21.751}, "sites": [["Ca", "3a", 0, 0, 0], ["Ca", "6c", 0, 0, 0.1433], ["Pt", "18h", 0.1654, 0.8346, 0.4028], ["Si", "3b", 0, 0, 0.5], ["B", "6c", 0, 0, 0.3303]], "relaxed_in": "r²SCAN", "starting_structure": "a calculated one, made by putting other elements into a structure from the Materials Project or the Crystallography Open Database and relaxing it with the learned potential PET-OMat"}, "values": {"plasma_frequency_eV": 4.22, "rms_fermi_velocity_1e5_m_per_s": 5.96, "resistivity_times_mean_free_path_1e-16_ohm_m2": 17.2, "lowest_plasma_frequency_eV": 3.73, "highest_plasma_frequency_eV": 5.06, "resistivity_times_mean_free_path_along_best_axis_1e-16_ohm_m2": 11.8, "resistivity_times_mean_free_path_along_worst_axis_1e-16_ohm_m2": 22.3}, "ground_state": {"method": "r²SCAN", "program": "dft", "energy_above_hull_meV_per_atom": 47, "magnetic_order": "none"}, "notes_on_the_results": {"notes": ["The plasma frequency is 3.73 eV in the ab plane and 5.06 along c, with a root mean square of 4.22. On their own k-mesh, these sums have 0.31 states per eV and atom at the Fermi level.", "The resistivity times λ is 22.3 × 10⁻¹⁶ Ω m² in the ab plane and 11.8 along c, with a harmonic mean of 17.2."]}, "run_times": {"this_property": ["r²SCAN single point with band energies (12 atoms, 245 k-points, bands at 58 k-points): 17 s on 4 vCPUs (AMD EPYC).", "r²SCAN single point with band energies, 6 runs (12 atoms, 245 k-points): from 11 s (bands at 132 k-points) to 26 s (bands at 396 k-points) on 16 vCPUs (AMD EPYC), summing to 1.9 min.", "BoltzTraP2, band interpolation and Boltzmann transport, 4 runs (12 atoms, 7 bands): from 5 s (58 irreducible k-points) to 9 s (819 irreducible k-points) on 4 vCPUs (AMD EPYC), summing to 26 s.", "Together these used 34 vCPU-minutes."]}}